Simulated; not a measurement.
{"formula": "Co2MnS4", "space_group": "P4_122", "property": "plasma frequency and Fermi velocity", "method": {"name": "r²SCAN", "program": "The DFT code and BoltzTraP2 26.3.1", "known_error": "In our tests on 28 metals, its plasma frequencies missed the measured ones by 13% in the median and were mostly too high, most of all in the magnets Fe and FeSn, at 1.7 and 2.6 times the measured."}, "notes": ["BoltzTraP2 interpolated the bands from 320 irreducible k-points. The sums over the Fermi surface are at 300 K, without spin–orbit coupling. The plasma frequency is Drude's, unscreened. All electrons are taken to have one mean free path λ, which isn't calculated. Correlations that make electrons heavier are left out.", "These are the figures of the magnetic order that is given, and can change much with that order.", "The remaining notes are on the crystal's structure and ground state.", "Without a U, r²SCAN can turn an insulating sulfide or selenide with moments into a metal, as r²SCAN did GaV₄S₈ in our tests, though most such metals had no gap in HSE06 either.", "r²SCAN can give a metal moments that are too large, or that the real one lacks, and can choose the wrong order."], "structure": {"cell": {"a": 6.822, "c": 9.607}, "sites": [["Co", "4a", 0, 0.2477, 0], ["Co", "4c", 0.2451, 0.2451, 0.375], ["Mn", "4b", 0.5, 0.2455, 0], ["S", "8d", 0.0161, 0.2379, 0.7635], ["S", "8d", 0.2403, 0.483, 0.9971]], "relaxed_in": "r²SCAN", "starting_structure": "a calculated one from the Open Quantum Materials Database"}, "values": {"plasma_frequency_eV": 1.65, "rms_fermi_velocity_1e5_m_per_s": 2.29, "resistivity_times_mean_free_path_1e-16_ohm_m2": 45.2, "lowest_plasma_frequency_eV": 1.63, "highest_plasma_frequency_eV": 1.7, "resistivity_times_mean_free_path_along_best_axis_1e-16_ohm_m2": 41.4, "resistivity_times_mean_free_path_along_worst_axis_1e-16_ohm_m2": 47.3, "spin_polarisation_of_current_percent": 99}, "ground_state": {"method": "r²SCAN", "program": "dft", "energy_above_hull_meV_per_atom": 30, "magnetic_order": "ferrimagnetic"}, "notes_on_the_results": {"notes": ["The plasma frequency is 1.63 eV in the ab plane and 1.70 along c, with a root mean square of 1.65.", "The resistivity times λ is 47.3 × 10⁻¹⁶ Ω m² in the ab plane and 41.4 along c, with a harmonic mean of 45.2.", "The mean plasma frequency is 1.65 eV for the majority spin and 0.10 eV for the minority spin, which add in squares. In these sums the two spins have 0.31 and 0.00 states per eV and atom. With one relaxation time, the current's spin polarisation is 99%, in favour of the majority spin.", "The remaining notes are on the crystal's structure and ground state.", "Another structure of this formula, one built by analogy with a form of NiCo₂S₄, in space group Fd-3m, lies 18 meV per atom below the crystal."]}, "run_times": {"this_property": ["r²SCAN single point with band energies, 11 runs (28 atoms, 192 k-points, spin-polarised): from 61 s (bands at 30 k-points) to 3.8 min (bands at 160 k-points) on 16 vCPUs (AMD EPYC), summing to 28 min.", "BoltzTraP2, band interpolation and Boltzmann transport, 4 runs (28 atoms): from 3 s (17 bands, 30 irreducible k-points) to 4 s (19 bands, 320 irreducible k-points) on 4 vCPUs (Intel Xeon), summing to 13 s.", "Together these used 7.5 vCPU-hours."]}}